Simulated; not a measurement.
{"formula": "HgCdTe2", "space_group": "P3m1", "property": "band gap", "method": {"name": "HSE06, without phonons or spin–orbit coupling, but for the values that name the coupling", "program": "dft"}, "notes": ["The change that spin–orbit coupling makes to the gap is from HSE06 made self-consistent with it.", "The gap with the coupling is the one to compare with measurement.", "In our tests on 16 gaps under 4 eV, HSE06 with the coupling was 0.2 eV narrower than measured on average, and it can be 1 eV narrower in an ionic crystal."], "caution": "Some of these results are doubtful; see the notes after them.", "structure": {"cell": {"a": 4.606, "c": 7.556}, "sites": [["Hg", "1a", 0, 0, 0], ["Cd", "1b", "1/3", "2/3", 0.4985], ["Te", "1a", 0, 0, 0.3747], ["Te", "1b", "1/3", "2/3", 0.8731]], "relaxed_in": "r²SCAN+rVV10", "starting_structure": "a calculated one from the Open Quantum Materials Database"}, "values": {"band_gap_eV": 0.61, "gap_type": "direct", "valence_top_at": "Γ", "conduction_bottom_at": "Γ", "least_direct_gap_eV": 0.61, "band_gap_with_spin_orbit_eV": 0.32, "least_direct_gap_with_spin_orbit_eV": 0.32}, "ground_state": {"method": "r²SCAN+rVV10", "program": "dft", "energy_above_hull_meV_per_atom": 9, "band_gap_eV": 0.21, "band_gap_with_spin_orbit_eV": 0.0, "magnetic_order": "none"}, "notes_on_the_results": {"notes": ["In so narrow a gap the coupling may have inverted the bands, which this calculation doesn't check."], "on_the_method": {"known_error": "In our tests on 27 semiconductors to which it gave under 1 eV, HSE06 missed the measured gap by 0.2 eV on average."}}, "run_times": {"this_property": ["HSE06 single point (4 atoms, 144 k-points): 12 s on 16 vCPUs (AMD EPYC).", "HSE06 single point with band energies (4 atoms, 144 k-points, bands at 4 k-points): 28 s on 16 vCPUs (AMD EPYC).", "HSE06+SOC single point (4 atoms, 144 k-points): 87 s on 16 vCPUs (AMD EPYC).", "HSE06+SOC single point with band energies, 2 runs (4 atoms, 144 k-points, bands at 4 k-points): 3.8 to 3.9 min each on 16 vCPUs (AMD EPYC).", "Together these used 2.6 vCPU-hours."]}}